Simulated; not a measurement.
{"formula": "Ba3LaY2Te6", "space_group": "C2/m", "property": "orbital make-up of the electronic states", "method": {"name": "r²SCAN+rVV10, with Löwdin's projections of the states", "program": "our DFT code", "known_error": "In our tests on 61 crystals, our DFT code and VASP agreed within 0.05 eV on a centre and 1 point on a share nine times in ten, but another choice of orbitals often changes a share by 10 to 60% of itself, and typically moves a centre by 0.1 eV, or by 0.3 for an early metal's d and 0.7 for a metal's p."}, "notes": ["Our DFT code projects the states on free atoms' orbitals, made orthogonal by Löwdin's method, and our own script averages over energy, so counts and shares are approximate.", "A shell's centre is the mean energy of the middle 80% of its filled states, over all its element's atoms, and its marks are the means around their 10% and 90% points. Its count includes its share of the bonds, so a formally empty shell has one too.", "Energies are from the Fermi level, and states are counted down to −12 eV, or −17 for Ba 5p, La 5d, Y 4d, Te 5s and Te 5p. A shell may have gaps between its marks, so its centre is a mean and needn't be a level. Weight in a distant band can pull a mark far out, and the centre too.", "Densities of states are of both spins, and are converged to about 5%, except beside narrow peaks and in dips. Those at the Fermi level are averaged over about 0.1 eV, so beside a steep edge they take in its tail.", "The rest of the states lies in shells that aren't named, such as most elements' outer s, or in no orbital, as between the atoms. Most metals' empty p shells aren't projected on, so their neighbours' counts and shares take in part of that weight.", "The empty d shell of Ba is projected on for the shares, and not for the counts.", "The d shells of Ba, La and Y are wide enough to take in part of the neighbours' states, so their weight in the filled states and at the Fermi level can be too high.", "The f shell of La is empty in the free atom, so its count is mixed in from other states, and its weight in the filled states and at the Fermi level depends much on the projection.", "These states are calculated without spin–orbit coupling, which would split Ba 5p and Te 5p."], "structure": {"cell": {"a": 7.968, "b": 13.794, "c": 8.242, "beta": 108.83}, "sites": [["Ba", "2a", 0, 0, 0], ["Ba", "4g", 0, 0.3376, 0], ["La", "2d", 0, 0.5, 0.5], ["Y", "4h", 0, 0.1679, 0.5], ["Te", "4i", 0.2286, 0, 0.7181], ["Te", "8j", 0.2462, 0.3282, 0.7224]], "relaxed_in": "r²SCAN+rVV10", "starting_structure": "a calculated one from the Alexandria database"}, "values": {"filled_shells": {"Ba 5p": {"electrons_per_atom": 6.0, "centre_eV": -14.73, "lower_mark_eV": -15.0, "upper_mark_eV": -13.9}, "La 5d": {"electrons_per_atom": 2.2, "centre_eV": null, "lower_mark_eV": null, "upper_mark_eV": -0.2}, "La 4f": {"electrons_per_atom": 0.2, "centre_eV": -2.54, "lower_mark_eV": -4.2, "upper_mark_eV": -0.1}, "Y 4d": {"electrons_per_atom": 2.1, "centre_eV": null, "lower_mark_eV": null, "upper_mark_eV": -0.2}, "Te 5s": {"electrons_per_atom": 1.7, "centre_eV": -12.13, "lower_mark_eV": -13.0, "upper_mark_eV": -11.9}, "Te 5p": {"electrons_per_atom": 4.9, "centre_eV": -3.85, "lower_mark_eV": -4.9, "upper_mark_eV": -3.1}}, "states_at_the_fermi_level_per_eV_per_atom": 0.48, "mean_states_per_eV_per_atom_in_ranges_from_the_fermi_level": {"−1.5 to 0 eV": 0.17, "−0.3 to 0 eV": 0.4, "0 to 0.3 eV": 0.52, "0 to 1.5 eV": 1.27}, "shares_at_the_fermi_level_percent": {"Y 4d": 35, "Ba 5d": 29, "La 5d": 20, "Te 5p": 7, "La 4f": 3, "the rest": 7}, "states_at_the_fermi_level_per_eV_per_atom_of_its_element": {"Ba 5d": 0.55, "La 5d": 1.14, "La 4f": 0.17, "Y 4d": 1.02, "Te 5s": 0.003, "Te 5p": 0.063}}, "ground_state": {"method": "r²SCAN+rVV10", "program": "our DFT code", "energy_above_hull_meV_per_atom": 30, "magnetic_order": "none"}, "notes_on_the_results": {"notes": ["Part of La 5d lies far down, among the s bands, which pull its lower mark down to −9.2 eV, and can pull its centre too, which comes out at −3.24 eV, so neither is given as a value.", "Part of Y 4d lies far down, among the s bands, which pull its lower mark down to −9.1 eV, and can pull its centre too, which comes out at −3.34 eV, so neither is given as a value.", "Within 1.5 eV of the Fermi level the density of states, per eV and atom and averaged over about 0.1 eV, is highest (2.74) at +1.20 eV. Unaveraged, it is under 0.002, as in a gap or a very light band, from about −2.42 to −1.07 eV."]}, "run_times": {"this_property": ["Our DFT code, r²SCAN+rVV10 single point with density of states, 2 runs (12 atoms, 180 k-points, 900-point k-mesh for the density of states): 68 to 77 s each on 16 vCPUs (AMD EPYC).", "Of these, the runs added for the analysis of the shells (methods run: r²SCAN+rVV10) used 18 vCPU-minutes.", "Of these, the runs added for the analysis of the Fermi level (methods run: r²SCAN+rVV10) used 21 vCPU-minutes.", "A calculation may also rest on runs that weren't added for it."]}}